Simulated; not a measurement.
{"formula": "MgAlO(AsO4)", "space_group": "C2/c", "property": "band gap", "method": {"name": "HSE06, without phonons or spin–orbit coupling, but for the values that name the coupling", "program": "dft", "known_error": "In our tests on crystals other than halides to which it gave 4 to 6 eV, HSE06 missed 14 measured band gaps by 0.4 eV on average, nearly always too narrow, and 28 edges of absorption by as much, either way."}, "notes": ["HSE06's band edges were sought on its k-mesh, at points where the ground state's bands lie at or near their edges, and where its own levels pointed to a narrower gap. So a place that symmetry doesn't fix is usually taken from those bands, and is only rough.", "Coordinates of k are in the reciprocal axes of the conventional cell."], "values": {"band_gap_eV": 4.51, "gap_type": "indirect", "valence_top_at": "near k = (0.33, 0, 0.33)", "conduction_bottom_at": "Γ", "least_direct_gap_eV": 4.7, "least_direct_gap_at": "Γ", "band_gap_with_spin_orbit_eV": 4.51}, "structure": {"cell": {"a": 7.261, "b": 8.125, "c": 6.844, "beta": 117.35}, "sites": [["Mg", "4e", 0, 0.298, 0.25], ["Al", "4a", 0, 0, 0], ["As", "4e", 0, 0.6388, 0.25], ["O", "4e", 0, 0.0611, 0.25], ["O", "8f", 0.0101, 0.2426, 0.5528], ["O", "8f", 0.1939, 0.4988, 0.3536]], "relaxed_in": "r²SCAN", "starting_structure": "a calculated one from the Alexandria database"}, "ground_state": {"method": "r²SCAN", "program": "dft", "energy_above_hull_meV_per_atom": 54, "band_gap_eV": 3.3, "magnetic_order": "none"}, "notes_on_the_results": {"notes": ["Spin–orbit coupling doesn't change the gap in r²SCAN on this structure, and so is taken not to change HSE06's."]}, "run_times": {"this_property": ["HSE06 single point with band energies (16 atoms, 45 k-points, bands at 7 k-points): 16 s on 16 vCPUs (AMD EPYC).", "r²SCAN+SOC single point with band energies (16 atoms, 63 k-points, with a search for the band edges over many further k-points): 17 s on 16 vCPUs (AMD EPYC).", "Together these used 8.8 vCPU-minutes.", "Of these, the runs added for a study of the band edges with spin–orbit coupling (methods run: r²SCAN+SOC) used 4.5 vCPU-minutes.", "A calculation may also rest on runs that weren't added for it."]}}